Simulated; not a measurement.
{"material": "amorphous SiO₂/largely crystalline HfO₂ with an oxide layer of 75% Ac and 25% Sr", "family": "dipole layers between amorphous silica and largely crystalline hafnia", "design": {"dopant": "Ac", "codopant": "Sr", "share": 25}, "added_cations_1e14_per_cm2": {"Ac": 5.44, "Sr": 1.81}, "method": "Learned potentials made this structure. NEP89 quenched the two films, and PET-MAD relaxed them, and then, with every mass set to 25 u, melted the middle of the stack at 5000 K, held it at 3200 K for 4.5 ps, cooled it to 1400 K in 9 ps and then to 100 K, and relaxed it. r²SCAN at 500 eV (PAW, Γ point, dipole correction) then relaxed it for up to 12 steps, towards 0.12 eV/Å. Atoms tagged 0 stayed where the potentials put them, and those tagged 2 moved as one body. The undoped stacks' and crystalline oxides' values were calculated beforehand in the DFT code, with the same PAW files. A threshold shift is the vacuum step of a blank, which is the same stack with a layer of HfO₂, less this stack's.", "check_against_measurements": "This method missed its check: for six elements, differences between mean shifts were 0.32 V off, where 0.25 was allowed and predicting no change gives 0.44. That supports a large change's direction, and not its size. The other quantities are unchecked. No measured shift was compared for Ac. Measured with Sr alone, in other stacks: the most negative of five caps of unknown dose (Kirsch et al., Applied Physics Letters, 2008), whose shifts were 0.25 to 0.6 V in size (Sivasubramani et al., VLSI Symposium 2007).", "limits": "There is no silicon channel, gate metal or fixed charge, and the layer was put at the interface by hand. The potentials have no explicit long-range electrostatics. PET-MAD's energies favour large dipoles more than r²SCAN's do, so it probably exaggerates differences between layers. The slab's free faces can set its gap. The melt's height is fixed by an assumed volume for each oxide, which the added thickness mostly repeats.", "note": "This is one small glass. Its step scatters from glass to glass by 0.6 to 1.2 V, depending on the layer, so only the mean of many is a prediction. A state's shares are as the DFT code divides it among the atoms, and another division would give other shares.", "zero_of_the_shifts": "The blank only adds HfO₂ to HfO₂, which should shift nothing, yet its vacuum step lies 0.26 ± 0.05 V from that of the stack with no layer, for an unknown cause. So the zero of these shifts is unsure by about that much, and those from the blank were mostly more negative than the measured ones.", "threshold_shift_of_all_cells_V": {"mean": -0.721, "standard_error": 0.079, "cells": 128, "mean_from_the_stack_with_no_layer": -0.456}, "r2SCAN": {"vacuum_step_hafnia_less_silica_eV": -1.143, "slab_gap_eV": 3.619, "highest_filled_state_shares": {"Si": 0.03, "O": 0.94, "Hf": 0.0, "Sr": 0.02, "Ac": 0.01}, "lowest_empty_state_shares": {"Si": 0.0, "O": 0.41, "Hf": 0.57, "Sr": 0.0, "Ac": 0.02}, "threshold_shift_V": -0.25, "largest_force_left_eV_per_angstrom": 0.083, "dopants": {"Ac": {"effective_coordination_number": 5.94, "oxygen_bond_angstrom": 2.543, "share_of_its_oxygens_on_Si": 0.48, "share_of_its_oxygens_on_Hf": 0.61}, "Sr": {"effective_coordination_number": 4.4, "oxygen_bond_angstrom": 2.489, "share_of_its_oxygens_on_Si": 0.73, "share_of_its_oxygens_on_Hf": 0.36}}, "Si_O_Si_bridges": 41, "oxygens_on_one_Si": 15, "O_O_bonds": 0}, "structure_from_the_learned_potentials": {"cell_angstrom": [10.5, 10.5, 29.0], "elements": "Si O O O O O O O O O Si Si O Si O O O O O Si O O Si Si Si O O Si O O O O O Si Si Si Si O O O Si O Si O O Si O Si O O O O O O O Si Si O O Si O Si Si O O Si O O O O O Si Hf Hf O Hf Hf O O O Hf O Hf O O O O O O O O O O O Hf Hf O O O O O O O O O O O Hf O O O Hf O Hf Hf O Hf O O Hf O Hf Hf O O Hf O O Hf O O Hf Hf O Hf O O O Hf O Hf O O Hf O Sr O Ac Ac O O O Sr Ac O O O Ac O Ac O Ac O", "tags": "0100100000001111101000011001101000111101010101101010101100100110000111101112121222122222222111221122211212211212121112121222111221112121111212211111111111111111111", "positions_angstrom": [[1.001, 0.464, 6.024], [8.534, 0.186, 11.288], [0.733, 9.462, 5.398], [10.414, 1.648, 5.683], [0.116, 4.152, 10.335], [9.079, 9.995, 8.362], [3.467, 5.588, 7.237], [7.79, 6.24, 5.036], [2.524, 7.428, 5.411], [0.857, 7.606, 7.349], [3.625, 1.691, 6.488], [9.263, 5.832, 5.619], [8.187, 8.842, 13.746], [2.7, 9.193, 10.406], [7.855, 2.284, 9.91], [9.683, 5.767, 12.082], [8.382, 6.96, 10.465], [1.061, 4.887, 7.586], [5.405, 4.646, 12.246], [0.24, 6.236, 7.979], [2.949, 3.075, 6.975], [9.174, 3.035, 7.716], [0.988, 7.881, 5.747], [9.476, 5.493, 10.484], [1.654, 4.035, 10.771], [4.939, 6.402, 5.088], [7.831, 2.153, 5.658], [9.089, 1.614, 10.783], [2.147, 5.241, 11.786], [4.55, 7.909, 7.168], [4.931, 1.31, 10.249], [6.599, 3.22, 7.716], [0.977, 0.293, 7.63], [2.572, 4.368, 7.849], [8.781, 8.688, 15.25], [0.111, 10.462, 8.923], [2.539, 6.792, 12.126], [7.04, 9.025, 10.207], [10.41, 6.859, 5.027], [6.284, 7.238, 12.072], [3.802, 6.824, 6.203], [0.116, 2.431, 14.519], [9.294, 2.764, 6.092], [0.026, 6.456, 9.547], [5.089, 1.95, 5.82], [6.875, 7.42, 10.559], [2.746, 4.153, 9.449], [7.906, 3.385, 8.693], [2.119, 2.711, 11.512], [3.947, 0.714, 7.722], [8.24, 0.43, 18.021], [9.305, 6.053, 7.243], [10.362, 1.275, 9.829], [6.349, 5.993, 7.198], [2.69, 7.582, 10.707], [9.644, 1.555, 13.516], [7.565, 9.588, 8.692], [6.233, 4.165, 5.261], [1.385, 7.371, 13.065], [6.339, 5.727, 5.592], [6.504, 0.295, 8.466], [4.877, 0.332, 9.006], [5.419, 6.13, 12.941], [2.498, 0.951, 5.576], [7.126, 8.416, 7.673], [6.422, 2.822, 6.129], [9.533, 4.225, 5.367], [1.092, 9.465, 9.827], [5.778, 6.901, 9.473], [0.102, 0.267, 13.117], [4.021, 9.482, 9.486], [5.906, 7.376, 7.903], [1.587, 2.839, 19.908], [8.668, 0.859, 20.056], [3.44, 4.307, 20.07], [8.686, 7.121, 23.545], [5.039, 8.175, 19.763], [1.682, 8.375, 21.96], [3.283, 9.31, 20.182], [1.686, 0.401, 22.155], [3.435, 9.787, 22.444], [5.185, 8.375, 21.962], [3.741, 2.91, 16.636], [10.438, 5.971, 23.968], [3.435, 3.164, 23.915], [8.685, 5.649, 22.159], [10.435, 8.411, 23.917], [5.184, 3.125, 21.959], [6.931, 3.163, 23.914], [6.935, 8.414, 23.92], [3.436, 0.724, 23.969], [1.27, 6.954, 18.859], [1.676, 9.966, 18.219], [7.15, 2.134, 19.612], [3.436, 4.536, 22.444], [10.435, 9.786, 22.447], [5.802, 2.678, 15.772], [6.664, 4.617, 20.426], [10.436, 3.163, 23.913], [6.934, 0.724, 23.973], [1.686, 3.126, 21.959], [8.739, 2.904, 17.138], [10.3, 1.954, 19.39], [3.436, 5.974, 23.971], [1.25, 5.614, 16.674], [8.684, 8.376, 21.962], [5.187, 0.4, 22.155], [5.287, 3.401, 13.967], [3.456, 3.297, 14.616], [5.184, 5.65, 22.156], [4.073, 6.814, 18.778], [6.935, 9.786, 22.449], [2.863, 1.108, 16.591], [1.687, 7.121, 23.542], [5.311, 3.315, 19.821], [3.128, 1.534, 19.949], [7.006, 2.146, 17.412], [8.684, 0.399, 22.16], [7.284, 9.807, 20.231], [5.186, 1.871, 23.542], [6.742, 7.372, 18.988], [8.685, 1.872, 23.544], [5.185, 7.121, 23.545], [6.934, 5.974, 23.969], [5.119, 1.759, 13.01], [3.536, 0.281, 18.476], [4.867, 1.988, 18.138], [10.436, 0.724, 23.969], [1.686, 1.873, 23.542], [9.453, 2.461, 12.118], [2.087, 3.366, 17.978], [1.246, 8.764, 19.706], [6.934, 4.537, 22.444], [8.734, 5.862, 17.447], [10.436, 4.537, 22.443], [5.182, 9.573, 18.344], [6.392, 4.003, 18.056], [8.123, 1.254, 13.999], [7.833, 8.93, 18.357], [1.688, 5.651, 22.152], [10.322, 6.893, 17.152], [3.431, 8.414, 23.914], [8.684, 3.125, 21.96], [2.588, 5.458, 18.285], [9.711, 8.393, 18.434], [5.088, 3.565, 10.166], [9.756, 7.334, 15.244], [0.108, 1.21, 16.835], [10.002, 8.46, 12.098], [7.566, 8.414, 16.364], [9.727, 9.865, 15.771], [3.936, 6.771, 12.967], [0.39, 5.131, 14.061], [6.638, 10.46, 12.626], [8.19, 4.721, 9.571], [3.997, 4.907, 16.955], [10.3, 9.97, 20.395], [2.39, 1.225, 13.204], [2.812, 9.959, 11.796], [8.75, 4.357, 19.258], [0.361, 4.456, 20.279], [6.17, 6.096, 16.917], [5.902, 5.672, 14.424]]}, "structure_after_r2SCAN": {"cell_angstrom": [10.5, 10.5, 29.0], "elements": "Si O O O O O O O O O Si Si O Si O O O O O Si O O Si Si Si O O Si O O O O O Si Si Si Si O O O Si O Si O O Si O Si O O O O O O O Si Si O O Si O Si Si O O Si O O O O O Si Hf Hf O Hf Hf O O O Hf O Hf O O O O O O O O O O O Hf Hf O O O O O O O O O O O Hf O O O Hf O Hf Hf O Hf O O Hf O Hf Hf O O Hf O O Hf O O Hf Hf O Hf O O O Hf O Hf O O Hf O Sr O Ac Ac O O O Sr Ac O O O Ac O Ac O Ac O", "tags": "0100100000001111101000011001101000111101010101101010101100100110000111101112121222122222222111221122211212211212121112121222111221112121111212211111111111111111111", "positions_angstrom": [[1.001, 0.464, 6.024], [8.578, 0.168, 11.228], [0.733, 9.462, 5.398], [10.414, 1.648, 5.683], [0.104, 4.207, 10.329], [9.079, 9.995, 8.362], [3.467, 5.588, 7.237], [7.79, 6.24, 5.036], [2.524, 7.428, 5.411], [0.857, 7.606, 7.349], [3.625, 1.691, 6.488], [9.263, 5.832, 5.619], [7.576, 9.149, 13.758], [2.624, 9.259, 10.438], [7.862, 2.283, 9.911], [9.603, 5.747, 12.104], [8.312, 6.971, 10.517], [1.061, 4.887, 7.586], [5.178, 4.823, 12.228], [0.24, 6.236, 7.979], [2.949, 3.075, 6.975], [9.174, 3.035, 7.716], [0.988, 7.881, 5.747], [9.429, 5.526, 10.49], [1.628, 4.123, 10.768], [4.939, 6.402, 5.088], [7.831, 2.153, 5.658], [9.123, 1.599, 10.734], [2.084, 5.328, 11.8], [4.55, 7.909, 7.168], [5.009, 1.134, 10.286], [6.599, 3.22, 7.716], [0.977, 0.293, 7.63], [2.572, 4.368, 7.849], [8.149, 9.209, 15.265], [0.099, 10.472, 8.918], [2.39, 6.901, 12.156], [6.995, 9.042, 10.187], [10.41, 6.859, 5.027], [6.173, 7.322, 12.051], [3.802, 6.824, 6.203], [-0.192, 2.603, 14.514], [9.294, 2.764, 6.092], [-0.034, 6.485, 9.533], [5.089, 1.95, 5.82], [6.811, 7.446, 10.558], [2.716, 4.231, 9.447], [7.906, 3.385, 8.693], [2.198, 2.813, 11.471], [3.947, 0.714, 7.722], [7.665, 0.807, 18.084], [9.305, 6.053, 7.243], [10.372, 1.341, 9.732], [6.349, 5.993, 7.198], [2.588, 7.658, 10.742], [9.398, 1.67, 13.486], [7.565, 9.588, 8.692], [6.233, 4.165, 5.261], [1.22, 7.417, 13.106], [6.339, 5.727, 5.592], [6.504, 0.295, 8.466], [4.872, 0.253, 8.977], [5.252, 6.289, 12.919], [2.498, 0.951, 5.576], [7.126, 8.416, 7.673], [6.422, 2.822, 6.129], [9.533, 4.225, 5.367], [1.054, 9.513, 9.845], [5.736, 6.923, 9.463], [-0.163, 0.298, 13.344], [3.938, 9.464, 9.464], [5.906, 7.376, 7.903], [1.006, 3.296, 19.842], [8.092, 1.306, 20.041], [2.849, 4.697, 20.004], [8.089, 7.512, 23.488], [4.469, 8.549, 19.69], [1.085, 8.766, 21.904], [2.693, 9.666, 20.117], [1.088, 0.792, 22.098], [2.838, 10.179, 22.388], [4.588, 8.767, 21.906], [3.227, 3.24, 16.574], [9.841, 6.362, 23.912], [2.838, 3.556, 23.859], [8.088, 6.04, 22.102], [9.838, 8.802, 23.86], [4.586, 3.516, 21.902], [6.334, 3.554, 23.858], [6.337, 8.805, 23.863], [2.839, 1.116, 23.912], [0.769, 7.341, 18.711], [1.099, 10.311, 18.123], [6.55, 2.548, 19.621], [2.838, 4.927, 22.387], [9.838, 10.177, 22.39], [5.261, 2.868, 15.778], [6.063, 5.049, 20.382], [9.839, 3.554, 23.857], [6.337, 1.115, 23.917], [1.088, 3.517, 21.902], [8.136, 3.277, 17.112], [9.708, 2.404, 19.391], [2.839, 6.365, 23.915], [0.757, 6.014, 16.503], [8.087, 8.767, 21.906], [4.59, 0.791, 22.098], [4.897, 3.647, 13.97], [3.007, 3.585, 14.53], [4.587, 6.041, 22.099], [3.565, 7.182, 18.646], [6.338, 10.177, 22.392], [2.35, 1.447, 16.518], [1.09, 7.512, 23.486], [4.744, 3.736, 19.759], [2.416, 1.875, 19.878], [6.443, 2.479, 17.431], [8.087, 0.79, 22.103], [6.672, 10.208, 20.228], [4.589, 2.262, 23.486], [6.208, 7.758, 18.984], [8.088, 2.263, 23.487], [4.588, 7.512, 23.488], [6.336, 6.366, 23.912], [4.768, 2.073, 12.911], [2.949, 0.64, 18.43], [4.276, 2.352, 18.152], [9.839, 1.115, 23.913], [1.089, 2.264, 23.486], [9.622, 2.441, 12.02], [1.526, 3.758, 17.889], [0.631, 9.137, 19.603], [6.337, 4.928, 22.387], [8.23, 6.266, 17.3], [9.839, 4.928, 22.387], [4.6, 9.946, 18.289], [5.784, 4.375, 18.003], [7.793, 1.632, 13.653], [7.321, 9.297, 18.397], [1.091, 6.042, 22.096], [9.827, 7.283, 17.025], [2.834, 8.806, 23.858], [8.087, 3.516, 21.904], [2.069, 5.845, 18.123], [9.204, 8.738, 18.396], [4.742, 3.359, 10.482], [9.358, 8.052, 15.232], [-0.421, 1.64, 16.848], [9.679, 8.494, 12.394], [6.998, 8.801, 16.407], [8.829, 10.562, 15.751], [3.787, 6.966, 13.003], [0.402, 5.067, 14.001], [6.352, 10.748, 12.318], [8.199, 4.732, 9.553], [3.446, 5.258, 16.797], [9.702, 10.365, 20.33], [2.116, 1.312, 13.262], [2.782, 10.071, 11.807], [8.147, 4.8, 19.197], [-0.242, 4.893, 20.254], [5.629, 6.507, 16.842], [5.673, 5.809, 14.418]]}, "run_times": ["melt and quench of 2 cells with the learned potential PET-MAD, 64 runs (163 atoms): 2,123 to 6,211 s each on 4 vCPUs (AMD EPYC, Intel Xeon).", "r²SCAN relaxation, 128 runs (163 atoms): 343 to 2,501 s each on 16 vCPUs (AMD EPYC, Intel Xeon).", "HSE06 single point, 4 runs (163 atoms): 776 to 2,224 s each on 16 vCPUs (AMD EPYC, Intel Xeon)."]}